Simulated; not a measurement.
{"formula": "C12H12FeN10O2", "space_group": "P2_1/c", "property": "spin–orbit splittings at the band edges", "method": {"name": "r²SCAN with spin–orbit coupling", "program": "dft", "known_error": "In our tests on 11 semiconductors with no atom heavier than tellurium, r²SCAN's split-off energies were typically 5% under the measured ones (in Carrier and Wei, arXiv:cond-mat/0403409), while its gaps are usually too narrow, and its spin splittings have had only one test against measurement (Sakano et al., arXiv:1205.3005)."}, "notes": ["The bands, and so the gap, were made self-consistent with spin–orbit coupling, with no atom moved.", "The crystal has an inversion, which with time reversal keeps every level twofold, so no band's spins are split.", "Coordinates of k are in the reciprocal axes of the conventional cell."], "caution": "The crystal's structure or ground state is in some doubt; see the notes after the results.", "values": {"r²SCAN_gap_without_the_coupling_eV": 1.49, "r²SCAN_gap_with_the_coupling_eV": 1.48, "valence_top_at": "Γ", "conduction_bottom_at": "near k = (0.14, 0.03, −0.42)", "valence_spin_splitting_meV": 0, "valence_spin_splitting_coefficient_α_eV_Å": 0, "conduction_spin_splitting_meV": 0, "conduction_spin_splitting_coefficient_α_eV_Å": 0}, "structure": {"cell": {"a": 7.883, "b": 12.343, "c": 6.983, "beta": 98.57}, "sites": [["Fe", "2a", 0, 0, 0], ["C", "4e", 0.0855, 0.2156, 0.959], ["C", "4e", 0.2264, 0.1596, 0.8934], ["C", "4e", 0.3148, -0.0101, 0.8108], ["C", "4e", 0.3681, 0.2089, 0.8346], ["C", "4e", 0.4571, 0.034, 0.7445], ["C", "4e", 0.4866, 0.1448, 0.759], ["O", "4e", 0.143, 0.0092, 0.2613], ["N", "4e", 0.0497, 0.1797, 0.4706], ["N", "4e", 0.0416, 0.6549, 0.4891], ["N", "4e", 0.1032, 0.677, 0.9679], ["N", "4e", 0.1587, 0.7245, 0.4434], ["N", "4e", 0.2007, 0.0506, 0.8869], ["H", "4e", 0.1088, 0.0692, 0.3429], ["H", "4e", 0.1387, 0.5578, 0.8389], ["H", "4e", 0.2913, 0.5965, 0.3068], ["H", "4e", 0.3815, 0.2039, 0.3461], ["H", "4e", 0.4011, 0.6808, 0.788], ["H", "4e", 0.4524, 0.4815, 0.8122]], "relaxed_in": "r²SCAN+rVV10", "starting_structure": "a measured one from the Crystallography Open Database"}, "ground_state": {"method": "r²SCAN+rVV10", "program": "dft", "energy_above_hull_meV_per_atom": 229, "magnetic_order": "none"}, "notes_on_the_results": {"notes": ["Without the coupling, neither edge is a threefold level that lies clear of the other bands, so no split-off energy is given.", "The remaining notes are on the crystal's structure and ground state.", "Its volume ends 12% smaller than in the measured structure from which it began. The calculation leaves out thermal and zero-point expansion.", "An atom of Fe has a shortest bond of 1.94 Å, against 2.14 in the starting structure. So it may have ended in a lower spin state than the real crystal's, and then the structure, moments and gap aren't the real one's.", "In our tests on crystals of molecules, so narrow a gap in r²SCAN+rVV10 was typically 40 to 50% narrower than HSE06's."]}, "run_times": {"this_property": ["r²SCAN single point, 2 runs (74 atoms): 15 s (20 k-points) and 33 s (60 k-points) on 16 vCPUs (Intel Xeon).", "r²SCAN single point with band energies, 2 runs (74 atoms, 20 k-points): 15 s (bands at 33 k-points) and 30 s (bands at 69 k-points) on 16 vCPUs (Intel Xeon).", "r²SCAN+SOC single point with band energies (74 atoms, 20 k-points, with a search for the band edges over many further k-points): 31 s on 16 vCPUs (Intel Xeon).", "Together these used 33 vCPU-minutes."]}}